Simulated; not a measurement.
{"formula": "InAl3(BO3)4", "space_group": "R32", "property": "Seebeck coefficient against doping and temperature", "of": {"carriers": "electrons"}, "method": {"name": "Boltzmann equation at a constant relaxation time, on HSE06's bands with spin–orbit coupling, as our own script fitted them to its levels and r²SCAN's", "program": "The DFT code and BoltzTraP2 26.3.1", "known_error": "In our only tests with gaps over 1 eV in r²SCAN, on three oxides and TiCoSb, whose gaps reach 2.2 eV, it fell short of all 14 measured coefficients, typically by a third."}, "notes": ["BoltzTraP2 interpolated the bands from 92 k-points that symmetry leaves distinct, and misses further points near the edges by about 1 meV.", "Each mass is that of one parabolic band with as many electrons and the same conductivity or Seebeck coefficient.", "The values without an axis are for grains of all orientations side by side.", "While one sign of carrier conducts, the coefficient depends on how the relaxation time changes with energy, and not on its length. The second set of values has scattering in proportion to the density of states, which in doped crystals missed measurements by more, nearly always falling short, and sometimes had the wrong sign.", "The highest power factor is sought among the dopings of 10¹⁷ to 10²¹ per cm³ that give the coefficient the carriers' own sign, and leave the Fermi level within 0.5 eV of the gap.", "Doping only moves the Fermi level in the static crystal's bands, which is crude at 10²¹ per cm³. Phonon drag and polarons are left out, and whether the crystal can be so doped or so heated isn't calculated.", "The remaining notes are on the crystal's structure and ground state.", "The gap in r²SCAN is typically 20 to 30% too narrow, by our tests."], "caution": "Some of these results are doubtful; see the notes after them.", "structure": {"cell": {"a": 9.249, "c": 7.129}, "sites": [["In", "3a", 0, 0, 0], ["Al", "9d", 0.556, 0, 0], ["B", "3b", 0, 0, 0.5], ["B", "9e", 0.446, 0, 0.5], ["O", "9e", 0.5932, 0, 0.5], ["O", "9e", 0.8513, 0, 0.5], ["O", "18f", 0.0324, 0.2145, 0.1828]], "relaxed_in": "r²SCAN", "starting_structure": "a calculated one from the Alexandria database"}, "values": {"net_doping_per_cm3": [1e+18, 1e+19, 1e+20, 1e+21], "seebeck_coefficient_microvolt_per_K": {"300 K": [-419, -228, -77, null], "600 K": [-511, -315, -137, null], "900 K": [-565, -368, -182, -53]}, "seebeck_coefficient_with_scattering_by_density_of_states_microvolt_per_K": {"300 K": [-368, -181, -48, null], "600 K": [-458, -263, -93, null], "900 K": [-509, -312, -130, -5]}, "seebeck_coefficient_by_axis_microvolt_per_K": {"a": {"300 K": [-419, -228, -77, null], "600 K": [-511, -315, -137, null], "900 K": [-565, -368, -182, -54]}, "c": {"300 K": [-419, -228, -77, null], "600 K": [-511, -315, -137, null], "900 K": [-565, -368, -181, -51]}}, "conductivity_over_relaxation_time_1e18_per_ohm_m_s": {"300 K": [0.048, 0.48, 4.5, null], "600 K": [0.046, 0.46, 4.3, null], "900 K": [0.043, 0.43, 4.1, 29]}, "conductivity_over_relaxation_time_by_axis_1e18_per_ohm_m_s": {"a": {"300 K": [0.05, 0.5, 4.7, null], "600 K": [0.048, 0.47, 4.5, null], "900 K": [0.045, 0.45, 4.3, 30]}, "c": {"300 K": [0.045, 0.45, 4.2, null], "600 K": [0.043, 0.42, 4.0, null], "900 K": [0.04, 0.4, 3.8, 27]}}, "fermi_level_above_the_conduction_band_bottom_eV": {"300 K": [-0.06, 0.01, 0.13, null], "600 K": [-0.18, -0.05, 0.11, null], "900 K": [-0.32, -0.14, 0.08, 0.5]}, "conductivity_mass_in_electron_masses": {"300 K": [0.58, 0.59, 0.62, null], "600 K": [0.61, 0.62, 0.65, null], "900 K": [0.65, 0.65, 0.68, 0.96]}, "seebeck_mass_in_electron_masses": {"300 K": [0.56, 0.56, 0.57, null], "600 K": [0.57, 0.57, 0.58, null], "900 K": [0.58, 0.58, 0.59, 0.59]}, "highest_power_factor_over_relaxation_time_1e10_W_per_m_K2_s": {"300 K": 3.1, "600 K": 8.2, "900 K": 14}, "doping_at_that_power_factor_per_cm3": {"300 K": 4e+19, "600 K": 1e+20, "900 K": 2e+20}, "seebeck_coefficient_at_that_power_factor_microvolt_per_K": {"300 K": -130, "600 K": -140, "900 K": -144}, "gap_of_these_bands_eV": 4.87}, "ground_state": {"method": "r²SCAN", "program": "dft", "energy_above_hull_meV_per_atom": 10, "magnetic_order": "none"}, "notes_on_the_results": {"notes": ["The bands are r²SCAN's, corrected by a fit to HSE06's own levels at 36 k-points. Near the edges the fit misses a point that is left out of it by about 3 meV, on average.", "The bands have a gap of 4.87 eV, against a gap of 3.70 eV in r²SCAN with spin–orbit coupling.", "Within 0.3 eV of their bottom, the conduction bands have minima at Γ (one valley).", "A null Seebeck coefficient at one doping is where the Fermi level would lie over 0.5 eV beyond the gap, which wasn't calculated."]}, "run_times": {"this_property": ["r²SCAN+SOC single point with band energies, 5 runs (20 atoms, 4×4×4 k-mesh): from 9 s (bands at 6 k-points) to 24 s (bands at 77 k-points) on 16 vCPUs, summing to 70 s.", "Gaussian-process model of a hybrid's correction to the bands, 3 runs: 1 to 2 s each on 4 vCPUs (AMD EPYC), summing to 4 s.", "HSE06+SOC single point with band energies, 2 runs (20 atoms, 3×3×3 k-mesh, light settings): 2.6 min (bands at 12 k-points) and 4.7 min (bands at 18 k-points) on 16 vCPUs (AMD EPYC).", "BoltzTraP2, band interpolation and Boltzmann transport (20 atoms, 20 bands, 92 irreducible k-points): 9 s on 4 vCPUs (AMD EPYC).", "BoltzTraP2, band interpolation and search for valleys (20 atoms, 20 bands, 92 irreducible k-points): 3 s on 4 vCPUs (AMD EPYC).", "Together these used 2.3 vCPU-hours."]}}